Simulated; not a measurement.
{"formula": "In2WO4", "space_group": "P-3m1", "property": "phonon spectrum", "method": {"name": "harmonic phonons by finite displacements in r²SCAN+U", "program": "Our DFT code for the forces and phonopy 4.13 for the interpolation, with our own scripts for the force constants and sums", "known_error": "In our tests of r²SCAN, 11 of 136 crystals with a measured structure had an imaginary mode, and in 7 crystals whose lowest mode was at 20i to 73i cm⁻¹, VASP's lay within 9 cm⁻¹ of it."}, "notes": ["The force constants are from frozen waves at 4 distinct wavevectors, on a superlattice that is at least 12 Å across.", "The LO–TO splitting is from Born charges and ε∞ found by perturbation theory in our DFT code with r²SCAN+U.", "The zone's boundary is listed only where a wave doubles the cell.", "The dispersion's lines are in the reciprocal axes of the conventional cell, and run from Γ up to the wave that doubles the primitive cell. A point with * is interpolated, which is least sure for the lowest branches, and can make a real mode imaginary. At ζ = 0 the longitudinal modes have their shift for that direction.", "A negative frequency is an imaginary one.", "The values leave out spin–orbit coupling.", "The remaining notes are on the crystal's structure and ground state.", "In our tests on oxides, the gap in r²SCAN with a U missed measured ones by 0.5 eV on average, and was about as often too wide as too narrow."], "caution": "Some of these results are doubtful; see the notes after them.", "structure": {"cell": {"a": 6.162, "c": 8.229}, "sites": [["In", "1a", 0, 0, 0], ["In", "1b", 0, 0, 0.5], ["In", "2d", "1/3", "2/3", 0.1839], ["W", "2d", "1/3", "2/3", 0.6731], ["O", "2d", "1/3", "2/3", 0.454], ["O", "6i", 0.1766, 0.8234, 0.7461]], "relaxed_in": "r²SCAN+U (U = 3 eV on W)", "starting_structure": "a guess, made by putting other elements into another crystal's structure, and relaxing or resizing it with learned potentials"}, "values": {"has_imaginary_modes": true, "most_imaginary_frequency_cm-1": -77, "most_imaginary_at": "Γ", "highest_frequency_cm-1": 938, "optical_frequencies_at_gamma_cm-1": [-77, -71, -59, -46, -46, -39, -39, 44, 44, 50, 50, 61, 61, 77, 78, 80, 80, 99, 99, 137, 137, 243, 243, 285, 287, 287, 288, 288, 290, 290, 328, 784, 790, 790, 799, 810, 810, 932, 937], "frequencies_at_zone_boundary_cm-1": {"L": [-77, -74, -45, -42, -21, -19, 23, 24, 34, 39, 40, 48, 52, 53, 56, 63, 67, 68, 78, 107, 111, 115, 140, 142, 243, 266, 276, 278, 281, 288, 288, 290, 295, 313, 790, 796, 798, 801, 826, 833, 934, 936], "M": [-75, -73, -66, -33, -31, 25, 28, 31, 35, 36, 41, 43, 52, 53, 55, 56, 65, 71, 71, 95, 112, 118, 138, 142, 247, 261, 280, 282, 285, 286, 291, 293, 297, 322, 781, 790, 793, 804, 807, 857, 933, 934], "A": [-75, -74, -44, -44, -40, -40, 19, 19, 36, 36, 42, 53, 53, 54, 58, 63, 63, 79, 79, 82, 95, 95, 135, 165, 249, 249, 284, 285, 285, 286, 286, 290, 290, 332, 786, 797, 797, 802, 802, 878, 936, 937]}, "dispersion_cm-1": {"(ζ, 0, 0)": {"ζ = 0": [-77, -71, -59, -46, -39, -39, -12, 0, 0, 0, 44, 45, 50, 50, 61, 76, 77, 78, 80, 99, 99, 105, 137, 137, 243, 248, 285, 287, 287, 288, 288, 290, 290, 328, 784, 790, 799, 810, 810, 853, 932, 937], "ζ = 1/4*": [-76, -73, -63, -37, -36, -21, 11, 20, 22, 37, 43, 44, 48, 53, 56, 58, 68, 74, 84, 99, 107, 109, 138, 140, 245, 259, 279, 284, 285, 287, 287, 291, 299, 325, 784, 790, 794, 808, 809, 855, 933, 936], "ζ = 1/2": [-75, -73, -66, -33, -31, 25, 28, 31, 35, 36, 41, 43, 52, 53, 55, 56, 65, 71, 71, 95, 112, 118, 138, 142, 247, 261, 280, 282, 285, 286, 291, 293, 297, 322, 781, 790, 793, 804, 807, 857, 933, 934]}, "(ζ, ζ, 0)": {"ζ = 0": [-77, -71, -59, -46, -39, -39, -12, 0, 0, 0, 44, 45, 50, 50, 61, 76, 77, 78, 80, 99, 99, 105, 137, 137, 243, 248, 285, 287, 287, 288, 288, 290, 290, 328, 784, 790, 799, 810, 810, 853, 932, 937], "ζ = 1/3*": [-72, -72, -67, -39, 21, 21, 23, 23, 33, 33, 49, 49, 51, 55, 59, 59, 68, 68, 96, 97, 97, 101, 141, 141, 241, 272, 272, 284, 285, 291, 291, 297, 297, 315, 781, 781, 800, 807, 807, 854, 933, 933], "ζ = 1/2": [-75, -73, -66, -33, -31, 25, 28, 31, 35, 36, 41, 43, 52, 53, 55, 56, 65, 71, 71, 95, 112, 118, 138, 142, 247, 261, 280, 282, 285, 286, 291, 293, 297, 322, 781, 790, 793, 804, 807, 857, 933, 934]}, "(0, 0, ζ)": {"ζ = 0": [-77, -71, -46, -46, -39, -39, 0, 0, 0, 37, 44, 44, 50, 50, 61, 61, 77, 80, 80, 80, 99, 99, 137, 171, 243, 243, 287, 287, 288, 288, 290, 290, 301, 328, 784, 790, 790, 810, 810, 879, 933, 937], "ζ = 1/4*": [-77, -72, -45, -45, -39, -39, 12, 12, 26, 41, 41, 44, 52, 52, 62, 62, 69, 80, 80, 82, 97, 97, 136, 168, 246, 246, 286, 286, 288, 288, 289, 289, 292, 330, 785, 793, 793, 807, 807, 878, 934, 938], "ζ = 1/2": [-75, -74, -44, -44, -40, -40, 19, 19, 36, 36, 42, 53, 53, 54, 58, 63, 63, 79, 79, 82, 95, 95, 135, 165, 249, 249, 284, 285, 285, 286, 286, 290, 290, 332, 786, 797, 797, 802, 802, 878, 936, 937]}}, "density_of_states": {"bin_width_cm-1": 50, "percent_of_modes": [16, 18, 9, 0, 3, 19, 2, 0, 0, 0, 0, 0, 0, 0, 0, 7, 6, 1, 5], "percent_imaginary": 13.0}, "mean_frequency_cm-1": null, "zero_point_energy_meV_per_atom": null, "vibrational_entropy_J_per_K_mol_atoms": null, "isochoric_heat_capacity_J_per_K_mol_atoms": null}, "ground_state": {"method": "r²SCAN+U", "program": "our DFT code", "energy_above_hull_meV_per_atom": 228, "magnetic_order": "none"}, "notes_on_the_results": {"notes": ["There are imaginary modes at 4 of the 4 wavevectors that were calculated. The lowest calculated mode is 77i cm⁻¹ at Γ. It has 100% of its kinetic energy on O, and moves the atoms mostly perpendicular to c. O moves furthest. So the crystal would distort at 0 K, unless zero-point motion prevents it. Heat can make such a structure stable, which harmonic phonons can't show.", "The optical frequencies at Γ are without the shift of the longitudinal modes, which takes none above the highest.", "The sums over the modes don't count as values, since they need every mode to be real. With every imaginary mode, which is 13.0% of all, taken as a real one of the same size, the sums over the zone give a mean frequency of 263 cm⁻¹, a zero-point energy of 49.0 meV per atom, and at 298 K an entropy of 38.5 and a heat capacity of 20.6 J/(K·mol of atoms). The lowest gap in the spectrum runs from 118 to 135 cm⁻¹.", "The remaining notes are on the crystal's structure and ground state.", "The lowest calculated mixture of competing phases rests on the fitted energy of W, with which that metal's compounds are usually off by 0.1 eV for each of its atoms, and seldom by over 0.3. Alloys and other metal-rich compounds of W are left out in r²SCAN+U, and one of them might lower the mixture."]}, "run_times": {"this_property": ["Our DFT code, r²SCAN+U single point (14 atoms, 144 k-points): 18 s on 4 vCPUs (AMD EPYC).", "Our DFT code, r²SCAN+U single point, 48 runs: from 13 s (14 atoms, 144 k-points) to 49 s (28 atoms, 72 k-points) on 16 vCPUs (AMD EPYC), summing to 25 min.", "Our DFT code, r²SCAN+U DFPT permittivity and Born charges with their ground state (14 atoms, 72 k-points, further k-points of its own for the field's response): 21 s on 16 vCPUs (AMD EPYC).", "phonopy, phonon spectrum and thermal properties from given force constants (14 atoms): 3 s on 4 vCPUs (AMD EPYC).", "phonopy, phonon density of states from given force constants (14 atoms): 2 s on 4 vCPUs (AMD EPYC).", "phonopy, phonon dispersion from given force constants (14 atoms): 1 s on 4 vCPUs (AMD EPYC).", "Together these used 6.7 vCPU-hours."]}}